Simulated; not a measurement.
{"formula": "LaCo2B6", "space_group": "Immm", "property": "Bader charges", "method": {"name": "r²SCAN, with Bader's analysis of the density", "program": "our DFT code", "known_error": "In our tests on over 100 crystals, our DFT code's and VASP's mean charges of an element differed by 0.01 e in the median, and by about 0.3 e at most, in perchlorates, where our DFT code's match a calculation with all the electrons."}, "notes": ["Sites are numbered by element in the order of the structure's list, and are given only where an element's atoms differ by 0.05 e or more.", "A Bader charge is not an oxidation state: in a salt it's usually smaller, and in an alloy it also counts how the atoms share the space.", "Our own script averages the atoms' charges, and gives any maximum of the density on a bond between two like atoms of a non-metal or metalloid to those atoms.", "Electrons between the atoms, as in an electride, count as an atom's unless the density has a maximum there.", "The remaining notes are on the crystal's structure and ground state.", "r²SCAN puts the magnetic metals Cr, Fe and Co too low in energy beside many of their compounds, so one that has been made can seem unstable, most of all where that element is among its competing phases."], "values": {"mean_charges_e": {"La": 1.55, "Co": 0.29, "B": -0.35}, "charges_of_unlike_sites_e": {"B1": -0.39, "B2": -0.34}, "mean_basin_volumes_Å3": {"La": 17.0, "Co": 9.5, "B": 7.9}}, "structure": {"cell": {"a": 3.166, "b": 6.365, "c": 8.263}, "sites": [["La", "2a", 0, 0, 0], ["Co", "4j", 0.5, 0, 0.3387], ["B", "4h", 0, 0.1378, 0.5], ["B", "8l", 0, 0.2307, 0.3035]], "relaxed_in": "r²SCAN", "starting_structure": "a calculated one from the Alexandria database"}, "ground_state": {"method": "r²SCAN", "program": "our DFT code", "energy_above_hull_meV_per_atom": 113, "magnetic_order": "none"}, "run_times": {"this_property": ["Our DFT code, r²SCAN single point with Bader charges (9 atoms, 1,152 k-points): 44 s on 4 vCPUs (Intel Xeon)."]}}